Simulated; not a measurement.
{"formula": "Cs5Se2I", "space_group": "I4/mcm", "property": "orbital make-up of the electronic states", "method": {"name": "r²SCAN+rVV10, with Löwdin's projections of the states", "program": "our DFT code", "known_error": "In our tests on 61 crystals, our DFT code and VASP agreed within 0.05 eV on a centre and 1 point on a share nine times in ten, but another choice of orbitals often changes a share by 10 to 60% of itself, and typically moves a centre by 0.1 eV, or by 0.3 for an early metal's d and 0.7 for a metal's p."}, "notes": ["Our DFT code projects the states on free atoms' orbitals, made orthogonal by Löwdin's method, and our own script averages over energy, so counts and shares are approximate.", "A shell's centre is the mean energy of the middle 80% of its filled states, over all its element's atoms, and its marks are the means around their 10% and 90% points. Its count includes its share of the bonds, so a formally empty shell has one too.", "Energies are from the valence-band top, and states are counted down to −17 eV. A shell may have gaps between its marks, so its centre is a mean and needn't be a level. Weight in a distant band can pull a mark far out, and the centre too.", "The shares of the highest filled and the lowest empty state are means over any states that are degenerate with them. Those within 0.3 eV can differ, since a flatter band nearby can outweigh that state.", "The empty d shell of Cs isn't projected on, so the other atoms' shares take in part of that weight.", "These states are calculated without spin–orbit coupling, which would split Cs 5p, I 5p and Se 4p.", "The remaining notes are on the crystal's structure and ground state.", "The gap in r²SCAN+rVV10 is typically 20 to 30% too narrow, by our tests."], "caution": "Some of these results are doubtful; see the notes after them.", "values": {"filled_shells": {"Cs 5p": {"electrons_per_atom": 6.0, "centre_eV": -8.71, "lower_mark_eV": -9.2, "upper_mark_eV": -8.3}, "Se 4p": {"electrons_per_atom": 5.4, "centre_eV": -0.38, "lower_mark_eV": -0.6, "upper_mark_eV": -0.1}, "I 5p": {"electrons_per_atom": 5.7, "centre_eV": -2.67, "lower_mark_eV": -2.8, "upper_mark_eV": -2.4}}, "shares_within_0.3_eV_of_the_valence_band_top_percent": {"Se 4p": 91, "the rest": 9}, "shares_within_0.3_eV_of_the_conduction_band_bottom_percent": {"Se 4p": 3, "I 5p": 1, "the rest": 96}, "shares_of_the_highest_filled_state_percent": {"Se 4p": 91, "the rest": 9}, "shares_of_the_lowest_empty_state_percent": {"the rest": 100}}, "structure": {"cell": {"a": 9.828, "c": 15.058}, "sites": [["Cs", "4c", 0, 0, 0], ["Cs", "16l", 0.1452, 0.6452, 0.1352], ["Se", "8h", 0.3428, 0.8428, 0], ["I", "4a", 0, 0, 0.25]], "relaxed_in": "r²SCAN+rVV10", "starting_structure": "a calculated one from the Open Quantum Materials Database"}, "ground_state": {"method": "r²SCAN+rVV10", "program": "our DFT code", "energy_above_hull_meV_per_atom": 34, "magnetic_order": "none"}, "notes_on_the_results": {"notes": ["The highest energy at which Cs 5p holds most of the states is −8.17 eV, and the next band begins 5.30 eV above that.", "The rest of the states lies in shells that aren't named, such as most elements' outer s, or in no orbital, as between the atoms. At the conduction-band bottom it is so large that the named shells are a poor description. Most metals' empty p shells aren't projected on, so their neighbours' counts and shares take in part of that weight."]}, "run_times": {"this_property": ["Our DFT code, r²SCAN+rVV10 single point with density of states (16 atoms, 4×4×4 k-mesh, 8×8×8 k-mesh for the density of states): 49 s on 16 vCPUs (AMD EPYC)."]}}